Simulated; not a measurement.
{"formula": "Mn2VBr6", "space_group": "C2/m", "property": "one free layer's structure and bands, and the energy to peel it off the crystal", "method": {"name": "r²SCAN+U+rVV10 (U = 1.7 eV on Mn and 1 eV on V), with HSE06 for the gap that is marked so", "program": "dft", "known_error": "Layers with moments or a Hubbard U are all but untested against measurement, and in our tests of r²SCAN+rVV10 on others its exfoliation energies lay within the wide scatter of measurements for three crystals and 35% under the one measurement for a fourth, the gaps of 11 monolayers were on average a fifth narrower than tunnelling spectra give on a substrate (which itself narrows them), and the ionisation energies of three dichalcogenides were within 0.15 eV of the usual values on a substrate, so that with the narrow gaps their affinities came out 0.4 to 0.6 eV too large, while wide-gap BN's ionisation energy was 1.5 eV too small. Those tests were all without HSE06."}, "notes": ["Here k is in the reciprocal vectors of the layer's cell.", "The layer's gap and levels depend on the Hubbard U, and on the program: in our tests on three such layers, two programs' gaps differed by 0.03 to 0.5 eV.", "The layer's values leave out spin–orbit coupling.", "The free layer keeps the order of spins that it has within the crystal, though the crystal as a whole is antiferromagnetic, and no other was tried.", "The shortest contact between the crystal's layers is Br–Br.", "The layer was relaxed with about 14 Å of vacuum between its images, keeping its symmetry, and wasn't tested for distortions or unstable vibrations. Its cell is converged to about 0.3% by its stress, with any steps made between relaxations in fixed cells.", "The space group and the ground state are the bulk crystal's, as are the sizes of the errors in the later notes, though their warnings about the method hold for the layer too.", "The remaining notes are on the crystal's structure and ground state.", "In our tests on five chlorides and bromides, the gap in r²SCAN with a U was up to 1.5 eV too narrow.", "r²SCAN+U+rVV10 can choose the wrong magnetic order, or give one to a crystal that really has none."], "caution": "Some of these results are doubtful; see the notes after them.", "structure": {"free_layer": {"layer_group_in_its_standard_setting": "c2/m11", "cell": {"a": 3.842, "b": 10.114, "gamma": 100.95}, "columns": ["element", "x", "y", "height_Å", "moment_within_its_sphere_μB"], "atoms": [["Mn", 0.3344, 0.6688, -0.002, 4.55], ["Mn", 0.6656, 0.3312, 0.002, 4.55], ["V", 0.0, 0.0, 0.0, -2.59], ["Br", 0.2218, 0.4437, -1.523, 0.07], ["Br", 0.8905, 0.781, -1.52, 0.05], ["Br", 0.5534, 0.1068, -1.5, 0.03], ["Br", 0.4466, 0.8932, 1.5, 0.03], ["Br", 0.1095, 0.219, 1.52, 0.05], ["Br", 0.7782, 0.5563, 1.523, 0.07]], "relaxed_in": "r²SCAN+U+rVV10 (U = 1.7 eV on Mn and 1 eV on V)"}, "bulk_crystal": {"cell": {"a": 16.67, "b": 3.842, "c": 7.657, "beta": 103.36}, "sites": [["Mn", "4i", 0.3343, 0, 0.6692], ["V", "2a", 0, 0, 0], ["Br", "4i", 0.1635, 0, 0.0841], ["Br", "4i", 0.1677, 0, 0.5782], ["Br", "4i", 0.4998, 0, 0.7603]], "relaxed_in": "r²SCAN+U+rVV10 (U = 1.7 eV on Mn and 1 eV on V)", "starting_structure": "a calculated one from the Alexandria database"}}, "values": {"exfoliation_energy_meV_per_Å2": 12.9, "exfoliation_energy_meV_per_atom": 55, "layer_band_gap_eV": 2.87, "layer_gap_is_direct": null, "layer_least_direct_gap_within_one_spin_eV": 2.88, "layer_least_direct_gap_at": "k = (0, 0.5)", "layer_band_gap_hse06_eV": 3.58, "layer_ionisation_energy_eV": 6.06, "layer_electron_affinity_eV": 3.19, "layer_magnetic_order": "ferrimagnetic", "layer_net_moment_μB_per_formula_unit": 7.0, "layer_thickness_between_outermost_nuclei_Å": 3.05, "layer_strain_when_freed_percent": 0.0, "layer_spacing_in_the_crystal_Å": 6.25, "shortest_contact_between_layers_Å": 3.89}, "ground_state": {"method": "r²SCAN+U+rVV10", "program": "dft", "energy_above_hull_meV_per_atom": 0, "magnetic_order": "antiferromagnetic"}, "notes_on_the_results": {"notes": ["The layer's gap comes out indirect, with its valence top at k = (0, 0.5) and its conduction bottom at Γ, but by under 0.1 eV, too little for the method to settle.", "In HSE06, by the DFT code, at the same positions and without spin–orbit coupling, the layer's gap is 3.58 eV. The crystal's gap in HSE06 is 3.55 eV.", "The remaining notes are on the crystal's structure and ground state.", "In rougher runs, whose k-points may differ, another magnetic order lies only 1.9 meV per Mn or V atom above the one that is given, and has a gap in r²SCAN+U+rVV10 that is about 0.4 eV wider."]}, "run_times": {"this_property": ["r²SCAN+U+rVV10 single point, 7 runs (18 atoms, 54 k-points, spin-polarised): 21 to 44 s each on 16 vCPUs, summing to 3.5 min.", "r²SCAN+U+rVV10 single point, 2 runs (9 atoms, 18 k-points, spin-polarised, cell with vacuum): 24 to 40 s each on 4 vCPUs (Intel Xeon).", "r²SCAN+U+rVV10 relaxation in a fixed cell, 3 runs (9 atoms, 18 k-points, spin-polarised, cell with vacuum): from 8 s (3 steps) to 15 s (4 steps) on 16 vCPUs, summing to 32 s.", "r²SCAN+U+rVV10 single point with band energies, 2 runs (9 atoms, 18 k-points, spin-polarised, cell with vacuum): 17 s (bands at 12 k-points) and 26 s (bands at 35 k-points) on 16 vCPUs (Intel Xeon).", "HSE06 single point with band energies, 2 runs (spin-polarised): 42 s (18 atoms, 24 k-points, bands at 3 k-points) and 46 s (9 atoms, 12 k-points, bands at 2 k-points) on 32 vCPUs (Intel Xeon).", "Together these used 2.1 vCPU-hours."]}}